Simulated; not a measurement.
{"formula": "Nb3SI4Cl3", "space_group": "P3m1", "property": "electric field gradients and quadrupole couplings", "method": {"name": "r²SCAN+rVV10", "program": "dft", "known_error": "In our tests on 74 crystals, 83 quadrupole couplings of various elements lay typically 10% from the measured ones, and within 25% four times in five, though small ones can be far off."}, "notes": ["The gradients are for atoms at rest. Vzz is the tensor's principal value of largest size. A coupling is the size of eQVzz/h, for the isotope's tabulated quadrupole moment Q (Stone, IAEA, INDC(NDS)-0833, 2021). A site's number counts its element's sites in the structure's order.", "Spin–orbit coupling is left out, which can move the gradients at and beside I. In our tests it moved some heavy elements' by next to nothing, and Bi's in Bi₂Se₃ by over half."], "caution": "Some of these results are doubtful; see the notes after them.", "values": {"sites": {"Nb": {"Vzz_1e21_V_per_m2": -9.79, "asymmetry": 0.04, "isotope": "93Nb", "quadrupole_coupling_size_MHz": 75.7, "highest_NQR_line_MHz": 12.6}, "S": {"Vzz_1e21_V_per_m2": -2.82, "asymmetry": 0.0, "isotope": "33S", "quadrupole_coupling_size_MHz": 4.74, "highest_NQR_line_MHz": 2.37}, "I1": {"Vzz_1e21_V_per_m2": -12.0, "asymmetry": 0.0, "isotope": "127I", "quadrupole_coupling_size_MHz": 199, "highest_NQR_line_MHz": 59.6}, "I2": {"Vzz_1e21_V_per_m2": -26.6, "asymmetry": 0.94, "isotope": "127I", "quadrupole_coupling_size_MHz": 443, "highest_NQR_line_MHz": 118}, "Cl": {"Vzz_1e21_V_per_m2": -5.76, "asymmetry": 0.16, "Vzz_axis": "at 88° to its shortest bond (to Nb)", "isotope": "35Cl", "quadrupole_coupling_size_MHz": 11.4, "highest_NQR_line_MHz": 5.72}}}, "structure": {"cell": {"a": 7.382, "c": 6.464}, "sites": [["Nb", "3d", 0.129, 0.871, 0], ["S", "1a", 0, 0, 0.2698], ["I", "1b", "1/3", "2/3", 0.7635], ["I", "3d", 0.5035, 0.4965, 0.2432], ["Cl", "3d", 0.8416, 0.1584, 0.7592]], "relaxed_in": "r²SCAN+rVV10", "starting_structure": "a calculated one, made by putting other elements into a structure from the Materials Project or the Crystallography Open Database and relaxing it with the learned potential PET-OMat"}, "ground_state": {"method": "r²SCAN+rVV10", "program": "dft", "energy_above_hull_meV_per_atom": 1, "magnetic_order": "none"}, "notes_on_the_results": {"notes": ["By Löwdin's projections, Cl's p orbital along the axis of Vzz holds 1.82 electrons, and the two across it 1.72 each on average. These counts move charge from anions to cations, so they compare only between sites with like neighbours, and to about 0.03 electron. In our tests an imbalance of under 0.2 electron followed the gradient poorly.", "Where the asymmetry is near 1, Vzz's sign and axis say little.", "The remaining notes are on the crystal's structure and ground state.", "At its size, the gap in r²SCAN+rVV10 is typically 20 to 40% too narrow, by our tests, and can be under half the real one."]}, "run_times": {"this_property": ["r²SCAN+rVV10 single point with electric field gradients (11 atoms, 150 k-points): 37 s on 4 vCPUs (Intel Xeon).", "r²SCAN+rVV10 single point (11 atoms, 150 k-points): 44 s on 4 vCPUs (Intel Xeon).", "Together these used 5.4 vCPU-minutes."]}}